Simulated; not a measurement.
{"formula": "K2Cr3Cl2F6", "space_group": "P2_1/c", "property": "infrared spectrum", "method": {"name": "r²SCAN+U (U = 1 eV on Cr), from the harmonic vibrations at Γ and the Born charges, with those charges from Berry phases, and with the electronic permittivity in HSE06", "program": "dft", "known_error": "In our tests of r²SCAN on 200 measured infrared and Raman lines of 41 crystals, half of the frequencies were within 1.6% and nine in ten within 7%, soft ones worst, but no intensity was compared with a measurement; none of those tests was on a magnet."}, "notes": ["In our tests HSE06's electronic permittivity was 5% below the measured one in MnO, and 7 to 25% below PBEsol+U's in four oxides.", "By symmetry, the optical modes are 18Ag + 18Bg, seen in Raman spectra alone; and 20Au + 19Bu, seen in infrared spectra alone.", "Only a few kinds of bond are examined in naming a mode's motion, so it may also stretch others.", "The lines are at their harmonic, transverse frequencies. Stability away from Γ wasn't calculated. Intensities are areas, averaged over directions and for a mole of the formula as it's written. A relative one has the largest as 100, and is null where symmetry forbids the line. Brackets give the direction of the field that is absorbed. Only the main shares of the kinetic energy are given.", "The remaining notes are on the crystal's structure and ground state.", "In our tests on five chlorides and bromides, the gap in r²SCAN with a U was up to 1.5 eV too narrow. We have tested no fluoride, whose gap may be several eV too narrow.", "r²SCAN+U can choose the wrong magnetic order, or give one to a crystal that really has none."], "caution": "Some of these results are doubtful; see the notes after them.", "values": {"infrared_active_lines": 39, "strongest_line_cm-1": 490, "its_intensity_km_per_mol": 579, "total_intensity_km_per_mol": 2643, "highest_polar_longitudinal_frequency_cm-1": 568, "lines": [{"frequency_cm-1": 55, "symmetry": "Ag", "relative_intensity": null, "raman_active": true, "kinetic_energy": "F 34%, Cr 32%, Cl 26%"}, {"frequency_cm-1": 62, "symmetry": "Au (∥ b)", "relative_intensity": 0, "raman_active": false, "kinetic_energy": "Cr 36%, F 29%, K 27%"}, {"frequency_cm-1": 69, "symmetry": "Au (∥ b)", "relative_intensity": 2, "raman_active": false, "kinetic_energy": "K 48%, Cl 34%"}, {"frequency_cm-1": 70, "symmetry": "Ag", "relative_intensity": null, "raman_active": true, "kinetic_energy": "K 34%, Cr 32%, Cl 23%"}, {"frequency_cm-1": 72, "symmetry": "Bg", "relative_intensity": null, "raman_active": true, "kinetic_energy": "K 46%, F 21%, Cl 19%"}, {"frequency_cm-1": 81, "symmetry": "Bg", "relative_intensity": null, "raman_active": true, "kinetic_energy": "K 48%, Cr 25%, Cl 17%"}, {"frequency_cm-1": 82, "symmetry": "Bu (⊥ b)", "relative_intensity": 30, "raman_active": false, "kinetic_energy": "Cl 46%, Cr 37%"}, {"frequency_cm-1": 83, "symmetry": "Ag", "relative_intensity": null, "raman_active": true, "kinetic_energy": "Cl 60%, K 24%"}, {"frequency_cm-1": 87, "symmetry": "Bu (⊥ b)", "relative_intensity": 18, "raman_active": false, "kinetic_energy": "Cl 40%, K 26%, Cr 20%"}, {"frequency_cm-1": 94, "symmetry": "Ag", "relative_intensity": null, "raman_active": true, "kinetic_energy": "F 38%, Cr 29%, Cl 24%"}, {"frequency_cm-1": 94, "symmetry": "Au (∥ b)", "relative_intensity": 4, "raman_active": false, "kinetic_energy": "Cr 61%, Cl 21%"}, {"frequency_cm-1": 95, "symmetry": "Au (∥ b)", "relative_intensity": 0, "raman_active": false, "kinetic_energy": "F 54%, K 21%, Cr 20%"}, {"frequency_cm-1": 98, "symmetry": "Bu (⊥ b)", "relative_intensity": 3, "raman_active": false, "kinetic_energy": "Cr 36%, Cl 31%, K 23%"}, {"frequency_cm-1": 99, "symmetry": "Bg", "relative_intensity": null, "raman_active": true, "kinetic_energy": "Cl 40%, F 33%, K 26%"}, {"frequency_cm-1": 102, "symmetry": "Ag", "relative_intensity": null, "raman_active": true, "kinetic_energy": "Cl 42%, K 39%"}, {"frequency_cm-1": 105, "symmetry": "Bu (⊥ b)", "relative_intensity": 10, "raman_active": false, "kinetic_energy": "Cl 47%, K 41%"}, {"frequency_cm-1": 105, "symmetry": "Au (∥ b)", "relative_intensity": 4, "raman_active": false, "kinetic_energy": "Cl 64%"}, {"frequency_cm-1": 110, "symmetry": "Ag", "relative_intensity": null, "raman_active": true, "kinetic_energy": "Cl 47%, K 42%"}, {"frequency_cm-1": 112, "symmetry": "Bg", "relative_intensity": null, "raman_active": true, "kinetic_energy": "Cl 76%"}, {"frequency_cm-1": 114, "symmetry": "Au (∥ b)", "relative_intensity": 7, "raman_active": false, "kinetic_energy": "Cl 57%, K 28%"}, {"frequency_cm-1": 115, "symmetry": "Bg", "relative_intensity": null, "raman_active": true, "kinetic_energy": "F 42%, Cr 21%, K 20%"}, {"frequency_cm-1": 119, "symmetry": "Au (∥ b)", "relative_intensity": 8, "raman_active": false, "kinetic_energy": "K 51%, F 18%, Cl 18%"}, {"frequency_cm-1": 120, "symmetry": "Ag", "relative_intensity": null, "raman_active": true, "kinetic_energy": "K 38%, F 37%"}, {"frequency_cm-1": 125, "symmetry": "Bg", "relative_intensity": null, "raman_active": true, "kinetic_energy": "Cl 50%, K 20%, F 19%"}, {"frequency_cm-1": 126, "symmetry": "Bu (⊥ b)", "relative_intensity": 13, "raman_active": false, "kinetic_energy": "K 42%, Cl 30%, Cr 16%"}, {"frequency_cm-1": 131, "symmetry": "Bu (⊥ b)", "relative_intensity": 1, "raman_active": false, "kinetic_energy": "K 58%, Cr 23%, F 15%"}, {"frequency_cm-1": 132, "symmetry": "Bg", "relative_intensity": null, "raman_active": true, "kinetic_energy": "F 36%, K 27%, Cr 26%"}, {"frequency_cm-1": 136, "symmetry": "Ag", "relative_intensity": null, "raman_active": true, "kinetic_energy": "Cr 38%, F 30%, K 26%"}, {"frequency_cm-1": 138, "symmetry": "Au (∥ b)", "relative_intensity": 3, "raman_active": false, "kinetic_energy": "K 43%, Cl 33%, F 18%"}, {"frequency_cm-1": 147, "symmetry": "Bu (⊥ b)", "relative_intensity": 4, "raman_active": false, "kinetic_energy": "Cl 34%, F 34%, Cr 21%"}, {"frequency_cm-1": 149, "symmetry": "Bg", "relative_intensity": null, "raman_active": true, "kinetic_energy": "K 58%, F 21%"}, {"frequency_cm-1": 154, "symmetry": "Ag", "relative_intensity": null, "raman_active": true, "kinetic_energy": "Cl 30%, K 28%, F 27%"}, {"frequency_cm-1": 156, "symmetry": "Au (∥ b)", "relative_intensity": 0, "raman_active": false, "kinetic_energy": "Cr 65%, K 20%"}, {"frequency_cm-1": 157, "symmetry": "Bu (⊥ b)", "relative_intensity": 2, "raman_active": false, "kinetic_energy": "Cr 38%, K 24%, F 19%"}, {"frequency_cm-1": 160, "symmetry": "Bg", "relative_intensity": null, "raman_active": true, "kinetic_energy": "Cl 37%, K 36%, F 27%"}, {"frequency_cm-1": 164, "symmetry": "Ag", "relative_intensity": null, "raman_active": true, "kinetic_energy": "F 40%, K 40%"}, {"frequency_cm-1": 169, "symmetry": "Bg", "relative_intensity": null, "raman_active": true, "kinetic_energy": "F 58%, Cr 31%"}, {"frequency_cm-1": 173, "symmetry": "Au (∥ b)", "relative_intensity": 8, "raman_active": false, "kinetic_energy": "F 50%, Cr 26%, Cl 19%"}, {"frequency_cm-1": 177, "symmetry": "Bu (⊥ b)", "relative_intensity": 5, "raman_active": false, "kinetic_energy": "F 47%, Cr 45%"}, {"frequency_cm-1": 178, "symmetry": "Au (∥ b)", "relative_intensity": 3, "raman_active": false, "kinetic_energy": "F 57%, Cr 17%"}, {"frequency_cm-1": 185, "symmetry": "Bu (⊥ b)", "relative_intensity": 0, "raman_active": false, "kinetic_energy": "F 73%, Cr 22%"}, {"frequency_cm-1": 191, "symmetry": "Bu (⊥ b)", "relative_intensity": 6, "raman_active": false, "kinetic_energy": "F 58%, Cr 33%"}, {"frequency_cm-1": 194, "symmetry": "Bg", "relative_intensity": null, "raman_active": true, "kinetic_energy": "F 77%"}, {"frequency_cm-1": 197, "symmetry": "Au (∥ b)", "relative_intensity": 0, "raman_active": false, "kinetic_energy": "F 66%, Cr 28%"}, {"frequency_cm-1": 198, "symmetry": "Bu (⊥ b)", "relative_intensity": 3, "raman_active": false, "kinetic_energy": "F 57%, Cr 39%"}, {"frequency_cm-1": 204, "symmetry": "Ag", "relative_intensity": null, "raman_active": true, "kinetic_energy": "F 86%"}, {"frequency_cm-1": 209, "symmetry": "Ag", "relative_intensity": null, "raman_active": true, "kinetic_energy": "F 72%"}, {"frequency_cm-1": 217, "symmetry": "Bu (⊥ b)", "relative_intensity": 14, "raman_active": false, "kinetic_energy": "F 65%, Cr 22%"}, {"frequency_cm-1": 228, "symmetry": "Au (∥ b)", "relative_intensity": 0, "raman_active": false, "kinetic_energy": "F 83%"}, {"frequency_cm-1": 244, "symmetry": "Bg", "relative_intensity": null, "raman_active": true, "kinetic_energy": "F 62%, Cr 37%"}, {"frequency_cm-1": 254, "symmetry": "Ag", "relative_intensity": null, "raman_active": true, "kinetic_energy": "F 82%"}, {"frequency_cm-1": 262, "symmetry": "Au (∥ b)", "relative_intensity": 0, "raman_active": false, "kinetic_energy": "F 60%, Cr 38%"}, {"frequency_cm-1": 278, "symmetry": "Bg", "relative_intensity": null, "raman_active": true, "kinetic_energy": "F 90%"}, {"frequency_cm-1": 278, "symmetry": "Bu (⊥ b)", "relative_intensity": 2, "raman_active": false, "kinetic_energy": "F 93%"}, {"frequency_cm-1": 318, "symmetry": "Ag", "relative_intensity": null, "raman_active": true, "kinetic_energy": "F 91%"}, {"frequency_cm-1": 349, "symmetry": "Au (∥ b)", "relative_intensity": 0, "raman_active": false, "kinetic_energy": "F 61%, Cr 39%", "motion": "stretches Cr–F"}, {"frequency_cm-1": 352, "symmetry": "Ag", "relative_intensity": null, "raman_active": true, "kinetic_energy": "F 94%", "motion": "stretches Cr–F"}, {"frequency_cm-1": 353, "symmetry": "Bu (⊥ b)", "relative_intensity": 17, "raman_active": false, "kinetic_energy": "F 73%, Cr 26%"}, {"frequency_cm-1": 361, "symmetry": "Bg", "relative_intensity": null, "raman_active": true, "kinetic_energy": "F 71%, Cr 29%", "motion": "stretches Cr–F"}, {"frequency_cm-1": 393, "symmetry": "Au (∥ b)", "relative_intensity": 6, "raman_active": false, "kinetic_energy": "Cr 58%, F 41%", "motion": "stretches Cr–F"}, {"frequency_cm-1": 394, "symmetry": "Bg", "relative_intensity": null, "raman_active": true, "kinetic_energy": "F 99%", "motion": "stretches Cr–F"}, {"frequency_cm-1": 419, "symmetry": "Bg", "relative_intensity": null, "raman_active": true, "kinetic_energy": "F 52%, Cr 47%", "motion": "stretches Cr–F"}, {"frequency_cm-1": 424, "symmetry": "Au (∥ b)", "relative_intensity": 9, "raman_active": false, "kinetic_energy": "F 62%, Cr 38%", "motion": "stretches Cr–F"}, {"frequency_cm-1": 441, "symmetry": "Bu (⊥ b)", "relative_intensity": 22, "raman_active": false, "kinetic_energy": "Cr 53%, F 47%", "motion": "stretches Cr–F"}, {"frequency_cm-1": 452, "symmetry": "Au (∥ b)", "relative_intensity": 0, "raman_active": false, "kinetic_energy": "F 64%, Cr 36%", "motion": "stretches Cr–F"}, {"frequency_cm-1": 458, "symmetry": "Ag", "relative_intensity": null, "raman_active": true, "kinetic_energy": "F 71%, Cr 29%", "motion": "stretches Cr–F"}, {"frequency_cm-1": 487, "symmetry": "Bu (⊥ b)", "relative_intensity": 83, "raman_active": false, "kinetic_energy": "F 70%, Cr 30%", "motion": "stretches Cr–F"}, {"frequency_cm-1": 489, "symmetry": "Ag", "relative_intensity": null, "raman_active": true, "kinetic_energy": "F 85%", "motion": "stretches Cr–F"}, {"frequency_cm-1": 490, "symmetry": "Au (∥ b)", "relative_intensity": 100, "raman_active": false, "kinetic_energy": "F 71%, Cr 29%", "motion": "stretches Cr–F"}, {"frequency_cm-1": 499, "symmetry": "Bu (⊥ b)", "relative_intensity": 45, "raman_active": false, "kinetic_energy": "F 74%, Cr 26%", "motion": "stretches Cr–F"}, {"frequency_cm-1": 501, "symmetry": "Bg", "relative_intensity": null, "raman_active": true, "kinetic_energy": "F 96%", "motion": "stretches Cr–F"}, {"frequency_cm-1": 503, "symmetry": "Ag", "relative_intensity": null, "raman_active": true, "kinetic_energy": "F 81%, Cr 18%", "motion": "stretches Cr–F"}, {"frequency_cm-1": 524, "symmetry": "Bu (⊥ b)", "relative_intensity": 16, "raman_active": false, "kinetic_energy": "F 77%, Cr 23%", "motion": "stretches Cr–F"}, {"frequency_cm-1": 526, "symmetry": "Au (∥ b)", "relative_intensity": 6, "raman_active": false, "kinetic_energy": "F 86%", "motion": "stretches Cr–F"}, {"frequency_cm-1": 541, "symmetry": "Bg", "relative_intensity": null, "raman_active": true, "kinetic_energy": "F 72%, Cr 27%", "motion": "stretches Cr–F"}]}, "structure": {"cell": {"a": 6.574, "b": 11.192, "c": 7.419, "beta": 122.76}, "sites": [["K", "4e", 0.3013, 0.0491, 0.6405], ["Cr", "2a", 0, 0, 0], ["Cr", "4e", 0.1585, 0.7463, 0.2761], ["Cl", "4e", 0.3374, 0.1701, 0.0333], ["F", "4e", 0.0533, 0.5832, 0.2911], ["F", "4e", 0.1372, 0.6864, 0.0129], ["F", "4e", 0.259, 0.5924, 0.7451]], "relaxed_in": "r²SCAN+U (U = 1 eV on Cr)", "starting_structure": "a measured one from the Crystallography Open Database"}, "ground_state": {"method": "r²SCAN+U", "program": "dft", "energy_above_hull_meV_per_atom": 0, "magnetic_order": "antiferromagnetic"}, "notes_on_the_results": {"notes": ["The second strongest line, at 487 cm⁻¹, is 83% as strong as the strongest, so a small error could make them change places.", "The Born charges, as means over directions and each element's atoms, are 1.21 for K, 2.21 for Cr, −1.21 for Cl and −1.10 for F. A line's dipole needn't follow from the mean Born charges, since their principal values run from −1.66 to −0.85 for Cl and from −1.82 to −0.63 for F.", "The remaining notes are on the crystal's structure and ground state.", "The lowest calculated mixture of competing phases rests on the fitted energy of Cr, with which that metal's compounds are usually off by 0.1 eV for each of its atoms, and seldom by over 0.3. Alloys and other metal-rich compounds of Cr are left out in r²SCAN+U, and one of them might lower the mixture."]}, "run_times": {"this_property": ["r²SCAN+U finite-difference Γ-point phonons with their ground state (52 atoms, 16 k-points, spin-polarised): 38 min on 16 vCPUs (Intel Xeon).", "r²SCAN+U single point with Berry-phase polarisation, 40 runs (52 atoms, 36 k-points, spin-polarised): 39 s to 5.0 min each on 16 vCPUs, summing to 1.9 h.", "HSE06 single point (52 atoms, 6 k-points, spin-polarised): 32 min on 16 vCPUs (Intel Xeon).", "HSE06 DFPT permittivity and Born charges with their ground state (52 atoms, 6 k-points, further k-points of its own for the field's response, spin-polarised): 27 min on 32 vCPUs (Intel Xeon).", "Together these used 63 vCPU-hours."]}}